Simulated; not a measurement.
{"formula": "EuS", "space_group": "Fm-3m", "property": "sound speeds, the Debye temperature, and rough estimates of the thermal conductivity", "method": {"name": "Christoffel's equation for sound, starting from the crystal as relaxed in rev-vdW-DF2", "program": "VASP 6.6.1", "run_in": "rev-vdW-DF2", "by_quantity": ["Debye temperature, longitudinal speed of sound, transverse speed of sound: rev-vdW-DF2, from the elastic constants"], "in_general": "The elastic constants, from strained cells in the ground state's own method, give the speeds and the Debye temperature. Cahill's model gives the conductivity of a glass, and Slack's formula a rough one for the crystal, with no scattering calculated and the anharmonicity guessed from Poisson's ratio. In our test on 51 measured crystals, with r²SCAN's elastic constants, Slack's was typically off by a factor of 2.6, either way. The ground state's own program gives the stresses. Our own scripts fit the elastic constants to them, and apply the published formulas.", "caveats": ["The ground state's runs didn't search the filling of the open d or f shell, so a state of lower energy, perhaps with a gap, may have been missed."]}, "structure": {"cell": {"a": 5.794}, "sites": [["Eu", "4a", 0, 0, 0], ["S", "4b", 0.5, 0.5, 0.5]], "relaxed_in": "rev-vdW-DF2", "starting_structure": "a measured one from the Crystallography Open Database"}, "values": {"longitudinal_sound_speed_of_a_polycrystal_in_km/s": 4.26, "shear_sound_speed_of_a_polycrystal_in_km/s": 2.59, "Debye_mean_of_the_sound_speeds_in_km/s": 2.8, "highest_sound_speed_in_any_direction_in_km/s": 4.97, "lowest_sound_speed_in_any_direction_in_km/s": 2.14, "acoustic_impedance_of_a_polycrystal_in_MRayl": 26.8, "Debye_temperature_from_the_elastic_constants_in_K": 287, "least_lattice_thermal_conductivity_at_300_K_by_Cahill's_model_in_W/(m_K)": 0.59, "lattice_thermal_conductivity_at_300_K_by_Slack's_formula_in_W/(m_K)": null}, "notes_on_the_results": {"notes": ["Sound, from the elastic constants by VASP's rev-vdW-DF2: in a polycrystal 4.26 km/s lengthwise and 2.59 in shear, from a bulk modulus of 57.8 GPa, a shear modulus of 42.2 GPa and a density of 6.28 g/cm³. Its acoustic impedance is 26.8 MRayl.", "The three waves' speeds in km/s are 4.97, 2.14 and 2.14 along a. Over all directions they range from 2.14 to 4.97.", "Debye temperature: 287 K, from a mean speed of 2.80 km/s, which is over the single crystal's directions and weights the slowest waves most.", "Cahill's model gives 0.59 W/(m K) at 300 K for the conductivity that its lattice would have as a glass, which is roughly the least that it could have.", "In rev-vdW-DF2 it is a metal, whose electrons carry and scatter heat, so Slack's estimate is left out."]}, "run_times": {"this_calculation": ["The learned potential PET-OMat, finite-difference Hessian to precondition DFT's relaxation, 3 runs (2 atoms): 1 s each on 4 vCPUs (AMD EPYC), summing to 3 s.", "VASP, rev-vdW-DF2 relaxation in a fixed cell for the elastic constants, 3 runs (2 atoms, 20×20×20 k-mesh, spin-polarised, 1 step): 1.8 to 7.7 min each on 16 vCPUs, summing to 14 min.", "Together these used 3.9 vCPU-hours."]}}